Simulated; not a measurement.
{"property": "core-level binding energies and their shifts (XPS)", "surface": "bare monoclinic HfO₂(-111)", "species": "HfCp(NMe2)3 ((cyclopentadienyl)tris(dimethylamido)hafnium), adsorbed whole. Its Hf is bonded to 2 O of the surface; 2 of its N are each bonded to 1 Hf of the surface; 1 of its H is bonded to 1 Hf of the surface; 1 of its C is bonded to 1 Hf of the surface.", "structure_from": "r²SCAN+rVV10 in our DFT code relaxed it, after a search with a learned potential. It's the lowest structure found in which the adsorbate stays whole, and its reactions, which may lead lower, weren't searched for. In that functional it lies at -3.05 eV from the clean slab and the free adsorbate.", "series": ["Core levels after adsorption of compounds of Hf on bare monoclinic HfO₂(-111), changing the ligands", "Core levels after adsorption of HfCp(NMe2)3 on bare oxides, changing the oxide", "Core levels after adsorption of HfCp(NMe2)3 on monoclinic HfO₂(-111), changing how the surface is ended"], "slab": "The slab was cut from the bulk crystal, with 3 trilayers, of which the lowest is held. Its back is bare and relaxed. Here its cell has 72 O, 37 Hf, 11 C, 23 H and 3 N in all, on 1.31 nm², which makes 0.76 of the added species per nm².", "definition": "A binding energy is the energy that takes one electron out of that atom's core shell, with the other electrons relaxed and the nuclei held, as in the main line of an X-ray photoelectron spectrum (XPS). It counts from the clean face's vacuum level, with the substrate's own lines held where they are on the clean face, as spectra are aligned in practice. A measured spectrum counts from the sample's Fermi level, and so lies several eV lower, so it's the distances between the lines here, the substrate's included, that compare with one. A shift is this line less the other, so that a positive one is a higher binding energy. Its initial-state part is the change in the depth of the shell's Kohn–Sham level without a hole, and its final-state part is the rest, which is negative where the hole is better screened. Satellites, multiplets and vibrations are left out.", "method": "Plane-wave PAW DFT in VASP 6.6.1, in r²SCAN, HSE06 and PBEsol, all on that one structure, with a cutoff of 450 eV, real-space projectors, Gaussian smearing of 0.05 eV, the Γ point, and the Coulomb kernel cut off across the vacuum. The PAW files are O, Hf_sv_GW, C, H and N_GW. Each energy is the difference of two self-consistent total energies, with and without the hole (ΔSCF). The hole is spherical and has no spin, and the rest of the core is frozen. The runs have no spin. The electron leaves the slab. Our own classical correction turns the thin slab, with a hole in every cell, into a thick solid with one hole. It treats the hole as a charge in a layered dielectric (after Komsa and Pasquarello, Phys. Rev. Lett. 110, 095505, 2013), whose permittivity is the slab's own answer to a field in r²SCAN. With a hole the bands' fillings are held, with few or no empty bands, so VASP's warnings of too few bands and of their order are expected. The energy is minimised until a step gains under 3 meV, or for at most 16 steps (twice, if those still gain over 30), in PBEsol from the ground state's orbitals, and then in each other functional from the last one's. That aims at the state which grows out of the ground state, though where the hole pulls an empty level down, electrons can drift into it. Charges are Bader's, from critic2, and count the hole's own. They're only a rough guide to a shift, since a hole makes its atom's basin swell, and the border between two atoms of one element moves easily. So a species' gain of Bader electrons overstates what the hole draws from the slab, most of all where its atom is bonded to the surface. A bond here is a distance within about 0.4 Å of the sum of two covalent radii.", "scale": "The calculation gives only differences, so each functional is made to match one measured line of each element, which no shift depends on: Hf 4f7/2 at 14.2 eV from the Fermi level in hafnium (as given by the X-Ray Data Booklet), with HSE06 made to match r²SCAN on HfCl4 gas instead; N 1s at 405.52 eV in NH3 gas (as given by Jana and Herbert, 2023); C 1s at 290.84 eV in CH4 gas (as given by Wang and Chong, 2025); O 1s at 539.9 eV in H2O gas (as given by Ozaki et al., 2016). ", "known_errors": "Our lab check was on OH, water and small molecules on oxides, half of them on TiO₂. r²SCAN missed 14 measured shifts between two lines of one element in one sample by 0.30 eV on average, or 11% of their mean size (HSE06 by 0.31 eV and PBEsol by 0.29 eV), and by 1.1 at most, and had the right sign in 14 of the 14 of 0.2 eV or more. It missed 4 distances between lines of unlike elements by 0.34 eV on average, or 0.16% (HSE06 by 0.26 eV and PBEsol by 0.53 eV), and by 0.5 at most. That met our own marks. It had no case like this one, with such a species on this sort of substrate, so these values' errors may be larger. A transition metal's own line in a compound is less sure: r²SCAN missed 6 measured shifts of Ti, Cr, Fe and Co between gases by 0.45 eV on average, or 18% (HSE06 by 0.30 eV). The scale of Hf is set in a metallic crystal, and carries over to other materials less well. On such scales r²SCAN's binding energies of gases were off from measurements by -0.1 to +0.1 eV for Sn, -1.2 to -0.3 eV for Ti, -1.1 to -0.3 eV for Cr, +0.3 to +0.4 eV for Fe and +0.2 to +0.9 eV for Co (at most 0.3%), and no other element was tested. A distance between such a line and another element's has that error too, and shifts between like compounds should be surer. On the molecules by which we chose the PAW files, r²SCAN's shifts differed on average from those of all-electron PySCF, whose whole core relaxes, by 0.04 eV for Hf (2%; 3 molecules; 0.25 eV in the final-state part alone), 0.04 eV for N (1%; 8 molecules; 0.02 eV in the final-state part alone), 0.05 eV for C (1%; 10 molecules; 0.03 eV in the final-state part alone) and 0.03 eV for O (2%; 8 molecules; 0.05 eV in the final-state part alone). In tests on a few insulators and semiconductors, a line moved by 0.03 eV on average and 0.16 at most with the holes twice as far apart, at the same coverage (21 holes, in PBEsol); by 0.03 eV on average and 0.10 at most with a thicker slab (9 holes, in PBEsol); by 0.01 eV on average and 0.08 at most with a finer k-mesh (15 holes, in PBEsol); by 0.03 eV on average and 0.13 at most with a cutoff of 600 eV and exact projectors (9 holes, in r²SCAN). Between our thin slabs of one compound, the distance of the substrate's own lines from each other varies by up to about 0.4 eV (0.7 in SrTiO₃). No shift of a surface species from a free molecule was checked against measurements, and such a one also has the error of the face's vacuum level. The lines are for this coverage, and include the field of the species in the other cells. In three PBEsol tests outside metals, a quarter of the coverage moved a line by 0.14 to 0.37 eV, or 14 to 27% of the species' change to the vacuum level. A line also depends on its structure: bonds 0.02 Å shorter moved one molecule's Hf 4f by 0.22 eV.", "substrate": {"about": "Its own lines are of a hole on one atom near the clean slab's middle, which is only 4 Å under its outermost atoms, moved by their initial-state shifts to the mean of that element's atoms there.", "binding_energy_eV": {"Hf 4f7/2": {"r²SCAN": 21.57, "HSE06": 21.54, "PBEsol": 21.24}, "O 1s": {"r²SCAN": 535.48, "HSE06": 535.48, "PBEsol": 535.65}}, "standard_deviation_of_those_atoms'_levels_in_r²SCAN_eV": {"Hf": 0.1, "O": 0.33}, "electronic_permittivity_in_the_slab's_middle_in_r²SCAN": 4.5, "change_of_the_vacuum_level_from_the_clean_face's_in_r²SCAN_eV": -0.65}, "lines": [{"line": "Hf 4f7/2", "atom": "Hf1", "which_is": "Hf in HfCp(NMe2)3, bonded to 3 N and 5 C, and to 2 O of the surface", "atoms_like_it_with_itself": 1, "bond_lengths_ang": {"N": [2.11, 2.28, 2.34], "C": [2.52, 2.53, 2.58, 2.59, 2.62], "surface O": [2.16, 2.52]}, "height_over_the_clean_face's_outermost_heavy_atom_ang": 1.8, "binding_energy_eV": {"r²SCAN": 21.17, "HSE06": 21.12, "PBEsol": 20.85}, "shifts": [{"from": "the substrate's own line", "eV": {"r²SCAN": -0.4, "HSE06": -0.42}, "initial-state_part_in_r²SCAN_eV": -0.17, "final-state_part_in_r²SCAN_eV": -0.23}, {"from": "free HfCp(NMe2)3's Hf bonded to 3 N and 5 C", "eV": {"r²SCAN": 0.73, "HSE06": 0.73, "PBEsol": 0.68}, "initial-state_part_in_r²SCAN_eV": 1.74, "final-state_part_in_r²SCAN_eV": -1.01}], "in_r²SCAN": {"bader_charge_without_and_with_the_hole_e": [2.41, 2.37], "species'_gain_of_bader_electrons_with_the_hole": 0.28, "correction_for_the_hole's_images_already_included_eV": 2.74}}, {"line": "N 1s", "atom": "N2", "which_is": "N in HfCp(NMe2)3, bonded to 2 C and Hf, and to Hf of the surface", "atoms_like_it_with_itself": 1, "bond_lengths_ang": {"C": [1.47, 1.47], "Hf": [2.28], "surface Hf": [2.29]}, "height_over_the_clean_face's_outermost_heavy_atom_ang": 1.4, "binding_energy_eV": {"r²SCAN": 402.93, "HSE06": 403.0, "PBEsol": 403.11}, "shifts": [{"from": "free HfCp(NMe2)3's N bonded to 2 C and Hf (the mean of 3 such atoms, at 402.88 eV in r²SCAN, which lie from 402.71 to 402.98)", "eV": {"r²SCAN": 0.05, "HSE06": 0.13, "PBEsol": 0.03}, "initial-state_part_in_r²SCAN_eV": 1.09, "final-state_part_in_r²SCAN_eV": -1.04}], "in_r²SCAN": {"bader_charge_without_and_with_the_hole_e": [-1.3, -1.21], "species'_gain_of_bader_electrons_with_the_hole": 0.21, "correction_for_the_hole's_images_already_included_eV": 2.64}}, {"line": "N 1s", "atom": "N3", "which_is": "N in HfCp(NMe2)3, bonded to 2 C and Hf, and to Hf of the surface", "atoms_like_it_with_itself": 1, "bond_lengths_ang": {"C": [1.46, 1.48], "Hf": [2.34], "surface Hf": [2.38]}, "height_over_the_clean_face's_outermost_heavy_atom_ang": 1.1, "binding_energy_eV": {"r²SCAN": 403.27, "HSE06": 403.34, "PBEsol": 403.41}, "shifts": [{"from": "free HfCp(NMe2)3's N bonded to 2 C and Hf (the mean of 3 such atoms, at 402.88 eV in r²SCAN, which lie from 402.71 to 402.98)", "eV": {"HSE06": 0.46, "PBEsol": 0.34}, "initial-state_part_in_r²SCAN_eV": 1.47, "final-state_part_in_r²SCAN_eV": -1.08}], "in_r²SCAN": {"bader_charge_without_and_with_the_hole_e": [-1.28, -1.2], "species'_gain_of_bader_electrons_with_the_hole": 0.22, "correction_for_the_hole's_images_already_included_eV": 2.62}}, {"line": "C 1s", "atom": "C4", "which_is": "C in HfCp(NMe2)3, bonded to 3 H and N, and to Hf of the surface", "atoms_like_it_with_itself": 1, "bond_lengths_ang": {"H": [1.09, 1.1, 1.11], "N": [1.46], "surface Hf": [2.79]}, "height_over_the_clean_face's_outermost_heavy_atom_ang": 1.1, "binding_energy_eV": {"r²SCAN": 290.95, "HSE06": 291.01, "PBEsol": 290.87}, "shifts": [{"from": "free HfCp(NMe2)3's C bonded to 3 H and N", "eV": {"r²SCAN": 0.2, "HSE06": 0.24, "PBEsol": 0.14}, "initial-state_part_in_r²SCAN_eV": 1.58, "final-state_part_in_r²SCAN_eV": -1.38}], "in_r²SCAN": {"bader_charge_without_and_with_the_hole_e": [0.29, -0.79], "species'_gain_of_bader_electrons_with_the_hole": 0.17, "correction_for_the_hole's_images_already_included_eV": 2.6}}, {"line": "N 1s", "atom": "N5", "which_is": "N in HfCp(NMe2)3, bonded to 2 C and Hf", "atoms_like_it_with_itself": 1, "bond_lengths_ang": {"C": [1.44, 1.46], "Hf": [2.11]}, "height_over_the_clean_face's_outermost_heavy_atom_ang": 2.5, "binding_energy_eV": {"r²SCAN": 402.44, "HSE06": 402.45, "PBEsol": 402.65}, "shifts": [{"from": "free HfCp(NMe2)3's N bonded to 2 C and Hf (the mean of 3 such atoms, at 402.88 eV in r²SCAN, which lie from 402.71 to 402.98)", "eV": {"HSE06": -0.42}, "initial-state_part_in_r²SCAN_eV": 0.59, "final-state_part_in_r²SCAN_eV": -1.02}], "in_r²SCAN": {"bader_charge_without_and_with_the_hole_e": [-1.27, -1.19], "species'_gain_of_bader_electrons_with_the_hole": 0.18, "correction_for_the_hole's_images_already_included_eV": 2.77}}, {"line": "C 1s", "atom": "C6", "which_is": "C in HfCp(NMe2)3, bonded to 3 H and N", "atoms_like_it_with_itself": 5, "bond_lengths_ang": {"H": [1.09, 1.1, 1.12], "N": [1.44]}, "height_over_the_clean_face's_outermost_heavy_atom_ang": 1.7, "binding_energy_eV": {"r²SCAN": 290.22, "HSE06": 290.22, "PBEsol": 290.2}, "shifts": [{"from": "free HfCp(NMe2)3's C bonded to 3 H and N", "eV": {"r²SCAN": -0.53, "HSE06": -0.54, "PBEsol": -0.53}, "initial-state_part_in_r²SCAN_eV": 0.73, "final-state_part_in_r²SCAN_eV": -1.26}], "in_r²SCAN": {"bader_charge_without_and_with_the_hole_e": [0.42, -0.74], "species'_gain_of_bader_electrons_with_the_hole": 0.14, "range_of_the_like_atoms'_initial-state_shifts_from_this_one_eV": [-0.14, 0.04], "correction_for_the_hole's_images_already_included_eV": 2.68}}, {"line": "C 1s", "atom": "C7", "which_is": "C in HfCp(NMe2)3, bonded to H, 2 C and Hf", "atoms_like_it_with_itself": 5, "bond_lengths_ang": {"H": [1.08], "C": [1.41, 1.42], "Hf": [2.52]}, "height_over_the_clean_face's_outermost_heavy_atom_ang": 4.0, "binding_energy_eV": {"r²SCAN": 289.74, "HSE06": 289.83, "PBEsol": 289.82}, "shifts": [{"from": "free HfCp(NMe2)3's C bonded to H, 2 C and Hf", "eV": {"r²SCAN": -0.19, "HSE06": -0.2, "PBEsol": -0.17}, "initial-state_part_in_r²SCAN_eV": 0.72, "final-state_part_in_r²SCAN_eV": -0.91}], "in_r²SCAN": {"bader_charge_without_and_with_the_hole_e": [-0.2, -1.28], "species'_gain_of_bader_electrons_with_the_hole": 0.18, "range_of_the_like_atoms'_initial-state_shifts_from_this_one_eV": [-0.07, 0.03], "correction_for_the_hole's_images_already_included_eV": 2.9}}, {"line": "Hf 4f7/2", "atom": "Hf8", "which_is": "surface Hf bonded to 6 O and H, and to C of the species", "atoms_like_it_with_itself": 1, "bond_lengths_ang": {"O": [2.06, 2.07, 2.09, 2.12, 2.12, 2.15], "H": [2.29], "species C": [2.79]}, "height_over_the_clean_face's_outermost_heavy_atom_ang": -1.5, "binding_energy_eV": {"r²SCAN": 21.58, "HSE06": 21.58, "PBEsol": 21.22}, "shifts": [{"from": "the substrate's own line", "eV": {"r²SCAN": 0.01, "HSE06": 0.05, "PBEsol": -0.02}, "initial-state_part_in_r²SCAN_eV": 0.01, "final-state_part_in_r²SCAN_eV": 0.0}], "in_r²SCAN": {"bader_charge_without_and_with_the_hole_e": [2.6, 2.73], "correction_for_the_hole's_images_already_included_eV": 2.39}}, {"line": "O 1s", "atom": "O9", "which_is": "surface O bonded to 3 Hf, and to Hf of the species", "atoms_like_it_with_itself": 1, "bond_lengths_ang": {"Hf": [2.2, 2.25, 2.31], "species Hf": [2.52]}, "height_over_the_clean_face's_outermost_heavy_atom_ang": -0.4, "binding_energy_eV": {"r²SCAN": 535.18, "HSE06": 535.15, "PBEsol": 535.34}, "shifts": [{"from": "the substrate's own line", "eV": {"r²SCAN": -0.3, "HSE06": -0.34, "PBEsol": -0.31}, "initial-state_part_in_r²SCAN_eV": -0.15, "final-state_part_in_r²SCAN_eV": -0.15}], "in_r²SCAN": {"bader_charge_without_and_with_the_hole_e": [-1.37, -0.83], "correction_for_the_hole's_images_already_included_eV": 2.48}}, {"line": "Hf 4f7/2", "atom": "Hf10", "which_is": "surface Hf bonded to 6 O, and to N of the species", "atoms_like_it_with_itself": 2, "bond_lengths_ang": {"O": [2.08, 2.09, 2.16, 2.17, 2.18, 2.25], "species N": [2.29]}, "height_over_the_clean_face's_outermost_heavy_atom_ang": -0.8, "binding_energy_eV": {"r²SCAN": 21.33, "HSE06": 21.3, "PBEsol": 21.01}, "shifts": [{"from": "the substrate's own line", "eV": {"r²SCAN": -0.23, "HSE06": -0.24, "PBEsol": -0.23}, "initial-state_part_in_r²SCAN_eV": -0.23, "final-state_part_in_r²SCAN_eV": 0.0}], "in_r²SCAN": {"bader_charge_without_and_with_the_hole_e": [2.63, 2.75], "range_of_the_like_atoms'_initial-state_shifts_from_this_one_eV": [0.0, 0.23], "correction_for_the_hole's_images_already_included_eV": 2.46}}, {"line": "O 1s", "atom": "O11", "which_is": "surface O bonded to 2 Hf, and to Hf of the species", "atoms_like_it_with_itself": 1, "bond_lengths_ang": {"Hf": [2.06, 2.18], "species Hf": [2.16]}, "height_over_the_clean_face's_outermost_heavy_atom_ang": 0.1, "binding_energy_eV": {"r²SCAN": 534.83, "HSE06": 534.79, "PBEsol": 535.0}, "shifts": [{"from": "the substrate's own line", "eV": {"r²SCAN": -0.66, "HSE06": -0.69, "PBEsol": -0.66}, "initial-state_part_in_r²SCAN_eV": -0.62, "final-state_part_in_r²SCAN_eV": -0.04}], "in_r²SCAN": {"bader_charge_without_and_with_the_hole_e": [-1.31, -0.8], "correction_for_the_hole's_images_already_included_eV": 2.52}}], "agreement_of_the_functionals": {"shifts_whose_sign_they_agree_on": 10, "shifts_whose_sign_they_disagree_on": 0, "other_shifts_within_0.1_eV_of_zero_in_one_or_more": 2, "their_mean_span": "0.05 eV, or 15% of the shifts' mean size"}, "clean_face's_top_atoms'_binding_energies_in_r²SCAN_eV": ["O bonded to 2 Hf, 0.0 Å deep: 534.35", "Hf bonded to 6 O, 1.4 Å deep: 21.67", "O bonded to 3 Hf, 0.5 Å deep: 535.17", "Hf bonded to 7 O, 1.4 Å deep: 21.33", "O bonded to 4 Hf, 2.2 Å deep: 535.37", "O bonded to 3 Hf, 1.0 Å deep: 535.04", "O bonded to 3 Hf, 2.5 Å deep: 535.28"], "structure": {"about": "In Å, with z along the outward normal. The atoms with lines are numbered, and the rest of the species and the slab's nearest atoms follow.", "cell_ang": [[11.87, 0.0, 0.0], [-4.945, 11.033, 0.0], [0.0, 0.0, 24.0]], "atoms": ["Hf1 0.00 0.00 0.00", "N2 -0.71 2.13 -0.37", "N3 0.20 -2.24 -0.66", "C4 1.58 -2.71 -0.66", "N5 -1.92 -0.46 0.74", "C6 -2.99 -1.05 -0.03", "C7 0.68 1.04 2.20", "Hf8 2.32 -3.34 -3.27", "O9 -1.34 -0.04 -2.14", "Hf10 -0.29 1.90 -2.61", "O11 1.22 0.66 -1.65", "C 0.49 -0.32 2.53", "C 1.49 -1.06 1.88", "C 2.31 -0.17 1.14", "C 1.81 1.13 1.35", "H -0.28 -0.73 3.15", "H 1.62 -2.12 1.98", "H 3.15 -0.42 0.51", "H 2.23 2.03 0.93", "H 0.08 1.86 2.55", "C -2.51 -0.07 2.01", "H -1.87 0.59 2.59", "H -3.46 0.46 1.85", "H -2.75 -0.95 2.64", "H -3.69 -0.29 -0.45", "H -2.65 -1.67 -0.86", "H -3.63 -1.70 0.58", "C -0.51 -3.19 0.22", "H -1.58 -3.03 0.21", "H -0.31 -4.22 -0.11", "H -0.16 -3.12 1.26", "H 1.64 -3.73 -1.12", "H 2.27 -2.00 -1.12", "H 1.98 -2.89 0.34", "C 0.03 3.29 0.14", "C -2.12 2.37 -0.02", "H -0.41 4.22 -0.26", "H -0.04 3.38 1.23", "H 1.07 3.26 -0.16", "H -2.27 2.33 1.06", "H -2.77 1.61 -0.46", "H -2.46 3.35 -0.37", "Hf 2.38 0.08 -3.26", "O 0.37 -3.94 -2.98", "O 2.73 -5.31 -3.78", "O 0.76 1.08 -4.21", "O 1.97 -3.41 -5.33", "O 1.11 3.45 -2.65", "O 3.57 -1.76 -3.92", "O 1.17 -1.56 -3.22", "O 4.22 -3.76 -2.37", "O -2.05 1.85 -3.87", "O -1.36 3.78 -2.40", "Hf -3.27 0.32 -3.13", "Hf -0.77 -2.17 -2.83", "O -2.03 -3.75 -2.22", "O -2.80 -1.65 -3.62", "O -4.27 4.66 -1.79", "O -4.95 -2.76 -1.77", "O -5.21 -0.21 -2.72", "Hf -0.14 5.29 -2.98", "O 4.23 0.01 -2.19", "O -4.40 2.11 -2.87", "Hf -0.89 -5.57 -2.71", "Hf -3.25 3.79 -3.25", "Hf -3.85 -3.58 -3.21"]}, "run_times": ["the ground state of a slab in VASP, in PBEsol and then r²SCAN and then HSE06, with its answer to a field (146 atoms): 3,195 s on 16 vCPUs (AMD EPYC).", "a core hole of a slab in VASP, in PBEsol and then r²SCAN and then HSE06, 11 runs (146 atoms): 2,124 to 3,623 s each on 16 vCPUs (AMD EPYC, Intel Xeon)."]}